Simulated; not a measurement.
{"formula": "Mg5Pd2Ga5", "space_group": "C2/m", "property": "plasma frequency and Fermi velocity", "method": {"name": "r²SCAN", "program": "The DFT code and BoltzTraP2 26.3.1", "known_error": "In our tests on 28 metals, its plasma frequencies missed the measured ones by 13% in the median and were mostly too high, most of all in the magnets Fe and FeSn, at 1.7 and 2.6 times the measured."}, "notes": ["BoltzTraP2 interpolated the bands from 1968 irreducible k-points. The sums over the Fermi surface are at 300 K, without spin–orbit coupling. The plasma frequency is Drude's, unscreened. All electrons are taken to have one mean free path λ, which isn't calculated. Correlations that make electrons heavier are left out."], "values": {"plasma_frequency_eV": 5.6, "rms_fermi_velocity_1e5_m_per_s": 8.95, "resistivity_times_mean_free_path_1e-16_ohm_m2": 15.0, "lowest_plasma_frequency_eV": 4.75, "highest_plasma_frequency_eV": 6.0, "resistivity_times_mean_free_path_along_best_axis_1e-16_ohm_m2": 13.1, "resistivity_times_mean_free_path_along_worst_axis_1e-16_ohm_m2": 19.3}, "structure": {"cell": {"a": 14.011, "b": 4.337, "c": 9.418, "beta": 130.91}, "sites": [["Mg", "2a", 0, 0, 0], ["Mg", "4i", 0.1237, 0, 0.8288], ["Mg", "4i", 0.1729, 0, 0.5229], ["Pd", "4i", 0.3547, 0, 0.9195], ["Ga", "2d", 0, 0.5, 0.5], ["Ga", "4i", 0.2656, 0, 0.2277], ["Ga", "4i", 0.4429, 0, 0.7352]], "relaxed_in": "r²SCAN", "starting_structure": "a calculated one from the Alexandria database"}, "ground_state": {"method": "r²SCAN", "program": "dft", "energy_above_hull_meV_per_atom": 25, "magnetic_order": "none"}, "notes_on_the_results": {"notes": ["The plasma frequency is 6.00 eV along b, 5.96 at 10° from c and 4.75 at 10° from the normal to the bc plane, with a root mean square of 5.60. On their own k-mesh, these sums have 0.27 states per eV and atom at the Fermi level.", "The resistivity times λ is 13.1 × 10⁻¹⁶ Ω m² along b, 13.8 at 13° from c and 19.3 at 13° from the normal to the bc plane, with a harmonic mean of 15.0."]}, "run_times": {"this_property": ["r²SCAN single point with band energies, 8 runs (12 atoms, 225 k-points): from 11 s (bands at 104 k-points) to 35 s (bands at 984 k-points) on 16 vCPUs (AMD EPYC), summing to 2.7 min.", "BoltzTraP2, band interpolation and Boltzmann transport, 4 runs (12 atoms, 6 bands): from 10 s (706 irreducible k-points) to 26 s (1,968 irreducible k-points) on 4 vCPUs (AMD EPYC), summing to 59 s.", "Together these used 47 vCPU-minutes."]}}